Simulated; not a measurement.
{"formula": "ErV2Al20", "space_group": "Fd-3m", "property": "orbital make-up of the electronic states", "method": {"name": "r²SCAN, with Löwdin's projections of the states", "program": "our DFT code", "known_error": "In our tests on 61 crystals, our DFT code and VASP agreed within 0.05 eV on a centre and 1 point on a share nine times in ten, but another choice of orbitals often changes a share by 10 to 60% of itself, and typically moves a centre by 0.1 eV, or by 0.3 for an early metal's d and 0.7 for a metal's p."}, "notes": ["Our DFT code projects the states on free atoms' orbitals, made orthogonal by Löwdin's method, and our own script averages over energy, so counts and shares are approximate.", "A shell's centre is the mean energy of the middle 80% of its filled states, over all its element's atoms, and its marks are the means around their 10% and 90% points. Its count includes its share of the bonds, so a formally empty shell has one too.", "Energies are from the Fermi level, and states are counted down to −17 eV. A shell may have gaps between its marks, so its centre is a mean and needn't be a level. Weight in a distant band can pull a mark far out, and the centre too.", "Densities of states are of both spins, and are converged to about 5%, except beside narrow peaks and in dips. Those at the Fermi level are averaged over about 0.1 eV, so beside a steep edge they take in its tail.", "The rest of the states lies in shells that aren't named, such as most elements' outer s, or in no orbital, as between the atoms. Most metals' empty p shells aren't projected on, so their neighbours' counts and shares take in part of that weight.", "The d shell of Er is wide enough to take in part of the neighbours' states, so its weight in the filled states and at the Fermi level can be too high.", "The remaining notes are on the crystal's structure and ground state.", "Er is calculated as trivalent, with its 4f electrons held in the core, so their moment and levels are left out. Its PAW file is pslibrary's, regenerated with an added f projector that was set by agreement with VASP."], "values": {"filled_shells": {"Er 5d": {"electrons_per_atom": 2.5, "centre_eV": -3.15, "lower_mark_eV": -6.4, "upper_mark_eV": -0.7}, "V 3d": {"electrons_per_atom": 4.3, "centre_eV": -2.14, "lower_mark_eV": -4.5, "upper_mark_eV": -0.5}, "Al 3p": {"electrons_per_atom": 2.1, "centre_eV": -4.37, "lower_mark_eV": -8.8, "upper_mark_eV": -1.1}}, "states_at_the_fermi_level_per_eV_per_atom": 0.34, "mean_states_per_eV_per_atom_in_ranges_from_the_fermi_level": {"−1.5 to 0 eV": 0.32, "−0.3 to 0 eV": 0.34, "0 to 0.3 eV": 0.37, "0 to 1.5 eV": 0.5}, "shares_at_the_fermi_level_percent": {"Al 3p": 45, "V 3d": 20, "Er 5d": 6, "the rest": 29}, "states_at_the_fermi_level_per_eV_per_atom_of_its_element": {"Er 5d": 0.47, "V 3d": 0.77, "Al 3p": 0.18}}, "structure": {"origin_choice": 2, "cell": {"a": 14.377}, "sites": [["Er", "8a", 0.125, 0.125, 0.125], ["V", "16d", 0.5, 0.5, 0.5], ["Al", "16c", 0, 0, 0], ["Al", "48f", 0.4867, 0.125, 0.125], ["Al", "96g", 0.059, 0.059, 0.3253]], "relaxed_in": "r²SCAN", "starting_structure": "a measured one from the Crystallography Open Database"}, "ground_state": {"method": "r²SCAN", "program": "our DFT code", "energy_above_hull_meV_per_atom": 0, "magnetic_order_without_4f_moments": "none"}, "notes_on_the_results": {"notes": ["Within 1.5 eV of the Fermi level the density of states, per eV and atom and averaged over about 0.1 eV, is highest (0.61) at +0.60 eV. Within 1.5 eV of the Fermi level it is lowest (0.22) at −0.60 eV."]}, "run_times": {"this_property": ["Our DFT code, r²SCAN single point with density of states (46 atoms, 5×5×5 k-mesh, 8×8×8 k-mesh for the density of states): 46 s on 16 vCPUs (AMD EPYC)."]}}